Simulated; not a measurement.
{"formula": "GeS", "space_group": "Pnma", "property": "point defect", "of": {"defect": "P on S's site"}, "method": {"name": "r²SCAN+rVV10 supercell at one k-point, searched from several starting structures in PBEsol, corrected for its size, and set against HSE06's band edges", "program": "VASP 6.6.1, with our DFT code for the band edges and the permittivity, and pydefect 0.10.1 for the correction", "known_error": "Twenty-four acceptors' levels were 0.26 eV from measured ones on average, and mostly too deep; formation energies were 0.5 eV off for Schottky and Frenkel pairs, nearly all in halides, and a like calculation of neutral oxygen vacancies was 0.8 eV off."}, "notes": ["Charges from +1 to −1 were calculated, in a supercell of 48 atoms whose images lie 9.6 Å apart. There, at one mean-value k-point, away from Γ, VASP relaxed eight defect structures with PBEsol, and then, with r²SCAN+rVV10, the best at each charge that the defect held. A relaxation stops, often at its first step in the second functional, once it is predicted to gain under 4 meV more in the first or 8 meV in the second, and that gain is counted. One that runs out of steps may have up to 50 meV left. The size correction (after Kumagai and Oba) uses a static permittivity of 16 to 20 by axis.", "The remaining notes are on the crystal's structure and ground state.", "The gap in r²SCAN+rVV10 is typically 20 to 30% too narrow, by our tests."], "caution": "Some of these results are doubtful; see the notes after them.", "structure": {"cell": {"a": 10.573, "b": 3.605, "c": 4.424}, "sites": [["Ge", "4c", 0.1244, 0.25, 0.1302], ["S", "4c", 0.3476, 0.25, 0.9902]], "relaxed_in": "r²SCAN+rVV10", "starting_structure": "a measured one from the Crystallography Open Database"}, "values": {"host_band_gap_eV": 1.69, "stable_charges": [0, -1], "transition_levels": [{"charges": "0/-1", "above_valence_band_eV": 0.09, "below_conduction_band_eV": 1.6, "kind": "probably a shallow acceptor"}], "formation_energy_with_fermi_level_at_valence_band_top_eV": {"+1": 1.46, "0": 1.29, "-1": 1.38}, "formation_energy_with_fermi_level_in_mid_gap_eV": 0.53, "growth_for_these_energies": {"favours_the_defect": "most", "chemical_potentials_from_elements_at_0_K_eV": {"P": -0.09, "S": -0.6}, "in_equilibrium_with": ["the phases into which the crystal would decompose, in its place", "elemental Ge", "solid GePS (structure by analogy)"]}, "unpaired_electrons": {"0": 1, "-1": 0}}, "ground_state": {"method": "r²SCAN+rVV10", "program": "our DFT code", "energy_above_hull_meV_per_atom": 20, "magnetic_order": "none"}, "notes_on_the_results": {"notes": ["Aligned by the mean electrostatic potential, HSE06's valence-band top lies 0.20 eV below r²SCAN+rVV10's, and its conduction-band bottom 0.21 eV above r²SCAN+rVV10's, whose gap is 1.28 eV with the supercell's settings. Unless it is said below, a deep level stays put while those edges move, so its depth changes by that edge's shift.", "No positive state was found to be stable in the gap (though the crossing (+1/0) lies only 0.17 eV inside the valence band). At a charge of 0 the hole has a wide orbital made of the band's own states, so that hole's energy is counted from the valence-band top, and moves with it from r²SCAN to HSE06.", "At a charge of −1, it has 3 Ge at 2.39 to 2.42 Å, where S had 3 Ge at 2.43 Å. At a charge of 0, with one unpaired electron, it has 3 Ge at 2.40 Å, where S had 3 Ge at 2.43 Å.", "At a charge of +1 it or the atoms near it can rearrange, but the best such structure that was found misses being stable by 0.17 eV where it comes nearest: it has 1 S at 2.24 Å and 3 Ge at 2.44 to 2.57 Å, where S had 3 Ge at 2.43 Å, and lies 0.5 Å off the site, and one S atom has moved 0.8 Å towards the defect's site.", "These energies put the crystal 20 meV per atom above its competing phases of other formulas, which is within the functional's error, so it is taken as level with them, which narrows the chemical potentials' range or fixes them.", "With the Fermi level less than 0.31 eV below the conduction-band bottom its energy is below zero, so it would form until it had pushed the Fermi level back.", "The level (0/−1) is probably shallow, since nearly all of its depth is the correction for the cell's size. Only the nearest neighbours are listed, so longer bonds may be left out."]}, "run_times": {"this_property": ["Our DFT code, r²SCAN single point, 2 runs (8 atoms): 4 s (60 k-points) and 7 s (240 k-points) on 4 vCPUs (AMD EPYC).", "Our DFT code, r²SCAN single point with band energies, 3 runs (8 atoms): from 4 s (60 k-points, bands at 14 k-points) to 10 s (60 k-points, bands at 100 k-points) on 4 vCPUs (AMD EPYC), summing to 21 s.", "Our DFT code, HSE06 single point with band energies (8 atoms, 96 k-points, bands at 3 k-points): 56 s on 16 vCPUs (AMD EPYC).", "Our DFT code, r²SCAN DFPT Γ-point phonons, permittivity and Born charges with their ground state (8 atoms, 120 k-points, 576-point k-mesh for the density and further k-points of its own for the field's response): 55 s on 16 vCPUs (AMD EPYC).", "pydefect, finite-size charge corrections, 7 runs: 2 s each on 4 vCPUs (AMD EPYC), summing to 14 s.", "Its runs, timed or not, include those on the perfect crystal, and any on an element, but not those behind its hull of competing phases."]}}